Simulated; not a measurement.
{"title": "Selective deposition: ZnEt₂ [diethylzinc] on a layer of the inhibitor aniline on bare Mo(110)", "layer": {"each_molecule_binds_by": "aniline → C₆H₆N* + ½ H₂", "molecules_in_the_full_cell": 4, "molecules_per_nm2": 2.6, "note": "The layer is taken as given here, whether or not it would form and last at a process's temperature."}, "notation": "A star marks what is bound to the surface, and an inhibitor's group is written as its formula in square brackets.", "series": [{"series": "Selective deposition: ZnEt₂ [diethylzinc] on a layer of aniline on each surface", "what_changes": "the surface"}, {"series": "Selective deposition: each precursor on a layer of aniline on bare Mo(110)", "what_changes": "the precursor"}, {"series": "Selective deposition: ZnEt₂ [diethylzinc] on a layer of each inhibitor on bare Mo(110)", "what_changes": "the inhibitor"}], "method": {"slab": "The slab was cut from the bulk crystal, with 4 atomic layers. The lowest 2 are held at the bulk's places. Its pattern was then repeated in a wider cell. Learned potentials proposed the layer's packing. For this record DFT relaxed all but the 44 held atoms of the slab's 140 (Mo₈₈C₂₄H₂₄N₄), in a periodic cell of 12.96 by 13.34 Å at 117° (1.54 nm²) that is 25 Å high. Those atoms and that height are the full layer's.", "dft": "Plane-wave PAW DFT, with a cutoff of 510 eV (around which the plane waves fade out), a 2×2 mesh of k-points shifted from Γ by 0.5 and 0.5 of a step, Gaussian smearing of 0.2 eV and a dipole correction. Each gas is one molecule in a box, at the same cutoff. Structures were converged on r²SCAN+rVV10's own forces, to 0.05 eV/Å, or at worst 0.1, unless a doubt says otherwise, by our optimiser, in which a learned potential only chooses the next point. Each energy is then a single point with a search for lower electronic states, magnetic ones included. The values in optB88-vdW and rev-vdW-DF2 are such single points on r²SCAN+rVV10's structures, and not those methods' own minima or saddles.", "search": "The structures were proposed by the potential PET-MAD (PET-MAD-S 1.6, learned from r²SCAN without spin), with D3(BJ) added. For binding, the whole precursor was dropped on the layer from up to 32 starts, and the lowest were briefly annealed with the layer. A reaction's own start counts as bound too, unless the potential's way in to it has a hump that would hinder it. A lower start behind such a hump is noted, or listed as a reaction if it binds by over 1.8 eV. Each search's energies count from the lowest, in DFT, of a few forms of the layer alone, among them any lower one that it had itself made. These reactions were searched, unless a note says otherwise: the sort that is fastest on the clean face and up to two others, at the roomiest places that the layer leaves, and the likeliest of a few sorts of attack on the inhibitor. For each, the precursor was lowered into the layer from up to 32 starts, held with its bonds half made, and annealed. The lowest structures were climbed to saddles, or scanned along those bonds. Where the top was low, the precursor was also drawn back out by stages, to look for a higher point on its way in. DFT then converged the best path's top and its products, but didn't follow the path between them. A saddle has a negative curvature in DFT along the reacting bonds, and may have soft unstable motions besides. Where none was reached, the top is a structure that springs held, without the springs' energy, which can lie above or below the true saddle. Where the way in has a top too, the values are for the one whose free energy at 500 K is estimated to be higher, and each rate takes whichever is higher by its own method and temperature. A second learned potential also annealed some of the best structures, and its structure is used where DFT found that clearly lower. A lower pose or path, or another reaction altogether, may exist.", "warnings": "The optimiser's points go through the program's interface for dynamics, which can warn of a trajectory's energy whenever the search jumps to an unrelated structure. A real change of electronic state at a given structure shows against its single point, and is then listed as a doubt.", "states": "All of these are r²SCAN+rVV10's, unless a key names another method. An atom's number is its place in the cell, and a bonded neighbour is any atom within about 1.3 times the sum of the covalent radii, which at a saddle can be a mere contact. Energies count from the surface before the step, with any arriving gas far away. The dipole is the whole cell's, and is positive where its positive end is on top. The room above a site is the mean distance to the inhibitors' nearest heavy atom from points 1.5, 3 and 4.5 Å above it, each counted up to 6 Å. Positions are those of the precursor and the atoms that hold it, with the vacuum along +z.", "rates": "Rates are by transition-state theory, from each named method's energies on r²SCAN+rVV10's structures, with a value for each temperature. The spread is the range of the methods' logarithms. rev-vdW-DF2 and optB88-vdW are close kin, so their agreement shows little. Gases are ideal, with their translation, rigid rotation, symmetry number and spin. Estimated vibrations come from a rule of ours, which turns a gas's rigid motions into soft vibrations and is fitted to calculated ones, so their prefactors are only typical ones. On 919 calculated states, most of them outside that fit, it misses the free energy's thermal part by 12% on average (about 13-fold in a rate at 280 °C), and by far more with bulky ligands, so it's shifted to match a like calculated state where there is one. For a bulky precursor that is bonded or reacting on an insulator's layer, that shift instead comes from fits of ours to how tightly its structure is held, made on about 4,000 calculated states. With each face left out in turn, they miss those states' thermal part by 5% on average (about threefold in a rate at 250 °C). They're less sure in the most crowded states, and at a top that is no saddle. On a conductor's layer the same fits are used, and are less sure, since they were made on insulators. They're corrected there by half of their mean miss on the clean face, for that precursor or else for others. Every site is taken to cover 0.2 nm², to match the calculated one, to ignore its neighbours and to trap each molecule that strikes it while it's empty. Desorption follows from that by detailed balance. “At once” marks a constant over kT/h, about 10¹³ s⁻¹, where this theory fails and no spread is given. A reaction's rate is how fast an unreacted site is converted for good, if that were its only reaction. A product can fall back until its by-product leaves, or until a further step uses it up, which is assumed to take a second. Only the time that a site spends unreacted is counted, so a rate can exceed that step's. A reaction with no barrier, whose product lies below the bound molecule, is taken straight from the gas, with no wait as that molecule, so its rate is an upper limit. An H atom that splits off an arriving molecule on a metal is assumed not to return. The rate includes the wait for a molecule, so it can't exceed the collisions, and methods that all reach that limit may still differ on the barrier. Tunnelling, other conformers and a weakly bound molecule's free gliding are left out, so the spread isn't the whole error. These are single steps on an ideal face, and not rates of growth."}, "known_errors": ["This method's transition states missed our check against measurements: r²SCAN+rVV10 put 18 of 19, mostly of small molecules on silicon and metals, lower against the gas than experiments do, and was off by 0.38 eV on average (76% of their mean size, or 3.7 decades in a rate at 250 °C), and rev-vdW-DF2 by 0.30 eV (59%). A second check judged r²SCAN+rVV10's mean errors by pass marks that we fixed beforehand. Its measurements are mostly of small molecules, and its desorptions mostly of weakly bound ones, near 200 K. The 55 free-energy barriers to desorption from metals were 22% off, mostly too high, which passes, but is no better than guessing one value for all (rev-vdW-DF2 was 30% off, mostly too low, and misses). Without Au and Ag r²SCAN+rVV10's error is 32%, which would miss. The 31 on bare oxides and graphite were 18% off, which passes (rev-vdW-DF2 was 29% off, and misses). The 20 prefactors of desorption were 1.5 decades off, mostly too high, which only just passes, but is no better than guessing one value for all. The 16 free-energy barriers to a first reaction on metals were 26% off, mostly too low, which misses (rev-vdW-DF2 was 26% off, mostly too low, and misses). The 14 free-energy barriers to a layer's decomposition on metals were 51% off, mostly too high, which misses, and is no better than guessing one value for all (rev-vdW-DF2 was 50% off, and misses). The worst was four times too high, in a perfect layer that left its fragments no free site, and 3 more layers gave no value. The 10 chances that a precursor reacts at a collision were 4.2 decades off, too high in 8, which misses, and is no better than guessing one value for all (rev-vdW-DF2 was 4.0 decades off, too high in 8, and misses). About half of those references are our estimates from the dose that saturates a face, whereas the calculation is for its best site. The 12 chances that H₂ or CH₄ reacts at a collision with a metal were 1.6 decades off, too high in 12, which passes (rev-vdW-DF2 was 1.0 decades off, too high in 10, and passes). The 43 full layers' densities were 27% off, which misses. On metals the outcome was right for 42 of 43 molecules that react on heating, and 18 of 27 that leave whole, which misses. Another 5 of its slowest cases hadn't ended. No rate was checked for a precursor of Mo, Ru or Hf, on a native oxide, or for any precursor on a layer.", "The layer is one packing in a small periodic cell, on an ideal slab, and a missing molecule repeats in every cell. A real layer has a range of gaps, and boundaries and dirt, and can spread aside to make room. A co-reactant can also change it, as by hydrolysing a silane's remaining ligands. So these numbers don't say whether a real film grows. No barrier in a layer has been checked against a measurement.", "Forty cases on layers were searched again, from another seed and with twice the effort. In r²SCAN+rVV10, 76 bound states moved by 0.06 eV on average (5% of the binding), and three were lower by 0.2 to 0.9 eV. 126 reactions' tops moved by 0.15 eV (13% of their mean distance from the gas's level): 12 were lower by 0.2 to 1.3 eV, and 14 higher by 0.2 to 1.0. So the fastest rate at 250 °C moved over a hundredfold on 17 of 75 faces. Both searches share their potentials and their rules for sites, and can miss the same path.", "Outside the rates, energies are electronic ones, extrapolated to no smearing, with no zero-point, thermal or entropy terms and no spin–orbit coupling. They hold for this slab and coverage, and the slab's size wasn't varied for this case.", "These are calculated steps on ideal slabs, and no forecast of whether or where a film grows, even where the methods agree. A rule that we built on such steps called 22 of 50 published cases of selective deposition rightly (44%), where always saying “no selectivity” gets 25."], "on_the_full_layer": {"the_layer_alone": {"room_above_the_roomiest_site_Å": 2.8, "work_function_eV": 3.11, "dipole_e_Å": 1.47}, "binding": {"value": {"quantity": "adsorption energy of the whole precursor, which is negative where it binds", "eV": {"r²SCAN+rVV10": -0.65, "optB88-vdW": -0.7, "rev-vdW-DF2": -0.53}, "agreement": "The slab's 3 methods with dispersion agree on the sign, and span 0.17 eV, or 26% of r²SCAN+rVV10's value."}, "held_by": "no bond or hydrogen bond, going by distances", "shortest_distances_Å": {"its Zn to an inhibitor's C": 3.06}, "height_of_its_Zn_above_the_undisturbed_layer's_highest_heavy_atom_Å": 2.8, "bader_charge_of_the_bound_molecule_e": -0.02, "notes": ["optB88-vdW's values are less sure, since the program warned of the bound precursor (density in vacuum).", "rev-vdW-DF2's values are less sure, since the program warned of the bound precursor (density in vacuum)."]}, "reactions": [{"sort": "scission of its Zn–Et bond", "equation": "ZnEt₂ → ZnEt* + Et*", "outcome": "Its products didn't keep their bonds as DFT relaxed them."}, {"sort": "scission of one of its C–H bonds", "equation": "ZnEt₂ → C₄H₉Zn* + H*, by C–H scission"}, {"sort": "an attack at the inhibitor's own N–H", "equation": "[C₆H₅N]H* + ZnEt₂ → [C₆H₅N]ZnEt* + C₂H₆", "outcome": "DFT converged a saddle, which in the learned potential leads from the whole precursor to the products. On the way in between the inhibitors, the potential found no hump that lay above both its own top of the reaction and a level 1.1 eV under the gas.", "values": [{"quantity": "energy of the saddle, from the layer and the gas apart", "eV": {"r²SCAN+rVV10": 0.76, "optB88-vdW": 0.91, "rev-vdW-DF2": 1.01}, "agreement": "The slab's 3 methods with dispersion agree on the sign, and span 0.25 eV, or 33% of r²SCAN+rVV10's value."}, {"quantity": "barrier, from the bound precursor to the saddle", "eV": {"r²SCAN+rVV10": 1.41, "optB88-vdW": 1.6, "rev-vdW-DF2": 1.53}, "agreement": "The slab's 3 methods with dispersion span 0.19 eV, or 13% of r²SCAN+rVV10's value."}, {"quantity": "reaction energy with all the products on the surface, from the layer and the gas apart", "eV": {"r²SCAN+rVV10": -1.26, "optB88-vdW": -1.22, "rev-vdW-DF2": -1.05}, "agreement": "The slab's 3 methods with dispersion agree on the sign, and span 0.21 eV, or 17% of r²SCAN+rVV10's value."}, {"quantity": "reaction energy with its last product in the gas, from the layer and the gas apart", "eV": {"r²SCAN+rVV10": -0.98, "optB88-vdW": -0.91, "rev-vdW-DF2": -0.82}, "agreement": "The slab's 3 methods with dispersion agree on the sign, and span 0.16 eV, or 16% of r²SCAN+rVV10's value."}], "notes": ["optB88-vdW's values are less sure, since the program warned of the products on the surface (density in vacuum).", "rev-vdW-DF2's values are less sure, since the program warned of the products on the surface and the surface without what leaves (density in vacuum)."], "states": [{"state": "the reaction's top", "energy_eV": 0.76, "lengths_Å": {"H96–C143": 1.51, "Zn141–N89": 2.12, "N89–H96": 1.32, "Zn141–C143": 2.18}, "height_of_its_Zn_above_the_undisturbed_layer's_highest_heavy_atom_Å": 1.4, "bonded_neighbours_Å": {"N89": "H96 1.32, C90 1.43, Zn141 2.12, Mo72 2.15, Mo68 2.56", "H96": "N89 1.32, Zn141 1.76", "Zn141": "H96 1.76, C150 1.95, C143 2.18, N89 2.12", "C143": "H148 1.10, H147 1.10, C142 1.53, Zn141 2.18"}, "bader_charges_e": {"N89": -1.31, "H96": 0.33, "Zn141": 0.93, "C143": -0.35}, "work_function_eV": 3.17, "dipole_e_Å": 1.41}, {"state": "the products on the surface", "energy_eV": -1.26, "lengths_Å": {"H96–C143": 1.09, "Zn141–N89": 1.86, "N89–H96": 3.65, "Zn141–C143": 3.67}, "height_of_its_Zn_above_the_undisturbed_layer's_highest_heavy_atom_Å": 1.1, "bonded_neighbours_Å": {"N89": "C90 1.43, Zn141 1.86, Mo72 2.14, Mo68 2.36", "H96": "C143 1.09", "Zn141": "N89 1.86, C150 1.93", "C143": "H148 1.09, H147 1.09, H96 1.09, C142 1.52"}, "bader_charges_e": {"N89": -1.32, "H96": -0.02, "Zn141": 0.9, "C143": 0.05}, "work_function_eV": 3.11, "dipole_e_Å": 1.47}, {"state": "the surface without what leaves", "energy_eV": -0.98, "lengths_Å": {"Zn141–N89": 1.85}, "height_of_its_Zn_above_the_undisturbed_layer's_highest_heavy_atom_Å": 1.1, "bonded_neighbours_Å": {"N89": "C90 1.43, Zn141 1.85, Mo72 2.13, Mo68 2.37", "Zn141": "N89 1.85, C150 1.92"}, "bader_charges_e": {"N89": -1.32, "Zn141": 0.89}, "work_function_eV": 3.12, "dipole_e_Å": 1.46}], "positions_Å": {"the reaction's top": "Mo68 4.15 11.38 12.73; Mo72 1.60 10.77 12.68; N89 2.60 10.49 14.57; C90 2.72 9.06 14.59; H96 3.20 10.87 15.68; Zn141 1.58 10.94 16.37; C142 3.78 12.27 17.92; C143 3.62 10.97 17.13; H144 4.50 12.17 18.74; H145 4.14 13.09 17.29; H146 2.84 12.61 18.36; H147 3.33 10.14 17.80; H148 4.60 10.66 16.74; C149 -0.13 12.40 18.26; C150 -0.05 11.12 17.42; H151 -0.03 13.30 17.65; H152 -1.08 12.47 18.80; H153 0.66 12.43 19.02; H154 -0.10 10.24 18.07; H155 -0.93 11.05 16.77"}}], "not_searched": ["The clean face's reaction ZnEt₂ → ZnC₂H₅* + C₂H₅* wasn't searched here."], "rates": {"celsius": [150, 250, 350], "gas_pressure_Pa": 10, "log10_collisions_with_a_site_per_second": [4.4, 4.3, 4.3], "the_whole_molecule": {"vibrations": "estimated", "entropy_of_adsorption_J_per_mol_K_at_250_C_and_1_bar": -170, "desorption": {"log10_prefactor_per_second_at_250_C": 17.0, "arrhenius_activation_energy_eV_at_250_C": {"r²SCAN+rVV10": 0.54, "rev-vdW-DF2": 0.41, "optB88-vdW": 0.58}, "log10_rate_constant_per_second": {"r²SCAN+rVV10": [10.6, 11.8, 12.6], "rev-vdW-DF2": [12.0, 13.0, "at once"], "optB88-vdW": [10.0, 11.4, 12.2], "spread": [2.0, 1.6, null]}}, "log10_share_of_sites_taken_if_it_did_not_react": {"r²SCAN+rVV10": [-6.2, -7.5, -8.4], "rev-vdW-DF2": [-7.7, -8.7, -9.3], "optB88-vdW": [-5.6, -7.0, -8.0], "spread": [2.1, 1.7, 1.3]}}, "reactions": [{"equation": "ZnEt₂ → C₄H₉Zn* + H*, by C–H scission"}, {"equation": "[C₆H₅N]H* + ZnEt₂ → [C₆H₅N]ZnEt* + C₂H₆, where the inhibitor's group is in square brackets", "vibrations": "estimated", "over_its_transition_state_from_the_bound_molecule": {"log10_prefactor_per_second_at_250_C": 12.1, "arrhenius_activation_energy_eV_at_250_C": {"r²SCAN+rVV10": 1.25, "rev-vdW-DF2": 1.37, "optB88-vdW": 1.44}, "log10_rate_constant_per_second": {"r²SCAN+rVV10": [-2.7, 0.1, 2.1], "rev-vdW-DF2": [-4.1, -1.0, 1.1], "optB88-vdW": [-5.0, -1.7, 0.5], "spread": [2.3, 1.8, 1.6]}}, "log10_reverse_rate_constant_per_second": {"r²SCAN+rVV10": [-10.1, -5.8, -2.8], "rev-vdW-DF2": [-10.5, -6.1, -3.1], "optB88-vdW": [-11.3, -6.8, -3.7], "spread": [1.2, 1.0, 0.9]}, "desorption_of_its_by_product": {"log10_rate_constant_per_second": {"r²SCAN+rVV10": ["at once", "at once", "at once"], "rev-vdW-DF2": ["at once", "at once", "at once"], "optB88-vdW": [12.7, "at once", "at once"]}}, "log10_chance_that_a_colliding_molecule_reacts_before_it_leaves": {"r²SCAN+rVV10": [-13.3, -11.7, -10.6], "rev-vdW-DF2": [-16.2, -14.0, -12.5], "optB88-vdW": [-15.0, -13.1, -11.7], "spread": [2.9, 2.3, 1.9]}, "log10_rate_per_site_per_second_if_it_were_the_only_reaction": {"r²SCAN+rVV10": [-8.9, -7.4, -6.3], "rev-vdW-DF2": [-11.8, -9.7, -8.3], "optB88-vdW": [-10.6, -8.8, -7.5], "spread": [2.9, 2.3, 2.0]}}]}}, "on_the_layer_with_one_molecule_missing": {"the_layer_alone": {"room_above_the_roomiest_site_Å": 3.7, "work_function_eV": 3.27, "dipole_e_Å": 1.34}, "binding": {"value": {"quantity": "adsorption energy of the whole precursor, which is negative where it binds", "eV": {"r²SCAN+rVV10": -1.95, "optB88-vdW": -1.62, "rev-vdW-DF2": -1.55}, "agreement": "The slab's 3 methods with dispersion agree on the sign, and span 0.40 eV, or 21% of r²SCAN+rVV10's value."}, "held_by": "bonding of its Zn to the face's Mo and bonding of its C to the face's Mo", "shortest_distances_Å": {"its C to the face's Mo": 2.57, "its Zn to the face's Mo": 2.59}, "height_of_its_Zn_above_the_undisturbed_layer's_highest_heavy_atom_Å": -0.2, "bader_charge_of_the_bound_molecule_e": -0.52}, "reactions": [{"sort": "scission of its Zn–Et bond", "equation": "ZnEt₂ → ZnEt* + Et*"}, {"sort": "the reaction of a pose as DFT relaxed it", "equation": "ZnEt₂ → its products* (Zn–C parted)", "outcome": "A pose that the learned potential had reached from the gas, with springs keeping the precursor whole, reacted as DFT relaxed it. No barrier before that pose was searched for.", "values": [{"quantity": "reaction energy with all the products on the surface, from the layer and the gas apart", "eV": {"r²SCAN+rVV10": -2.16, "optB88-vdW": -1.9, "rev-vdW-DF2": -1.85}, "agreement": "The slab's 3 methods with dispersion agree on the sign, and span 0.31 eV, or 14% of r²SCAN+rVV10's value."}], "states": [{"state": "the products on the surface", "energy_eV": -2.16, "height_of_its_Zn_above_the_undisturbed_layer's_highest_heavy_atom_Å": -0.1, "bonded_neighbours_Å": {"Zn128": "C130 1.98, Mo82 2.67, Mo87 2.67, Mo83 2.89"}, "bader_charges_e": {"Zn128": 0.27}, "work_function_eV": 3.38, "dipole_e_Å": 1.24}], "positions_Å": {"the products on the surface": "Mo77 -1.14 10.29 12.61; Mo82 -3.73 9.64 12.72; Mo83 -4.18 6.93 12.65; Mo87 -6.44 9.15 12.60; Zn128 -5.04 8.63 14.82; C129 -4.00 7.47 17.32; C130 -5.24 8.14 16.72; H131 -4.14 7.18 18.37; H132 -3.71 6.57 16.77; H133 -3.13 8.14 17.29; H134 -5.49 9.04 17.29; H135 -6.11 7.48 16.83; C136 -2.72 10.72 15.78; C137 -2.33 9.78 14.64; H138 -3.79 10.67 16.02; H139 -2.18 10.50 16.71; H140 -2.49 11.76 15.51; H141 -1.20 9.97 14.56; H142 -2.31 8.75 15.03"}}], "not_searched": ["No further reaction was searched, since in the learned potential the precursor reacts freely with the face itself."], "rates": {"celsius": [150, 250, 350], "gas_pressure_Pa": 10, "log10_collisions_with_a_site_per_second": [4.4, 4.3, 4.3], "the_whole_molecule": {"vibrations": "estimated", "entropy_of_adsorption_J_per_mol_K_at_250_C_and_1_bar": -192, "desorption": {"log10_prefactor_per_second_at_250_C": 18.1, "arrhenius_activation_energy_eV_at_250_C": {"r²SCAN+rVV10": 1.87, "rev-vdW-DF2": 1.48, "optB88-vdW": 1.54}, "log10_rate_constant_per_second": {"r²SCAN+rVV10": [-4.2, 0.1, 3.0], "rev-vdW-DF2": [0.5, 3.9, 6.2], "optB88-vdW": [-0.3, 3.3, 5.6], "spread": [4.7, 3.8, 3.2]}}, "log10_share_of_sites_taken_if_it_did_not_react": {"r²SCAN+rVV10": [0.0, 0.0, 0.0], "rev-vdW-DF2": [0.0, -0.1, -1.9], "optB88-vdW": [0.0, 0.0, -1.4], "spread": [0.0, 0.1, 1.9]}}, "reactions": [{"equation": "ZnEt₂ → ZnEt* + Et*"}, {"equation": "ZnEt₂ → its products* (Zn–C parted)", "note": "No barrier was found on the path to its product. By r²SCAN+rVV10 at 350 °C its product mostly falls back, so its rate rests on the assumed further step, and would be higher if that is quicker.", "vibrations": "estimated", "log10_rate_of_first_reaching_its_product_per_site_per_second": {"r²SCAN+rVV10": [4.4, 4.3, 4.3], "rev-vdW-DF2": [4.4, 4.3, 4.3], "optB88-vdW": [4.4, 4.3, 4.3], "spread": [0.0, 0.0, 0.0]}, "log10_rate_per_site_per_second_if_it_were_the_only_reaction": {"r²SCAN+rVV10": [4.4, 4.3, 3.4], "rev-vdW-DF2": [4.4, 3.6, 0.9], "optB88-vdW": [4.4, 4.0, 1.4], "spread": [0.0, 0.7, 2.5]}}]}}, "run_times": ["annealing of the layer with the learned potential PET-MAD and D3(BJ), 2 runs (127 to 140 atoms): 355 to 423 s each on 16 vCPUs (AMD EPYC).", "search for the precursor's poses on the layer with the learned potential PET-MAD and D3(BJ), 2 runs (142 to 155 atoms): 456 to 817 s each on 16 vCPUs (AMD EPYC, Intel Xeon).", "search for the precursor's reaction in the layer with the learned potential PET-MAD and D3(BJ), 4 runs (142 to 155 atoms): 2,201 to 3,348 s each on 16 vCPUs (AMD EPYC).", "r²SCAN+rVV10 relaxation of a molecule in the DFT code, with the learned potential PET-MAD choosing the steps, 2 runs (8 to 15 atoms): 22 to 70 s each on 8 vCPUs (AMD EPYC, Intel Xeon).", "r²SCAN+rVV10 single point of a molecule in the DFT code, with a search for lower electronic states, 2 runs (8 to 15 atoms): 29 to 86 s each on 8 vCPUs (Intel Xeon).", "r²SCAN+rVV10 relaxation, with the learned potential PET-MAD choosing the steps, 15 runs (127 to 155 atoms): 79 to 1,839 s each on 16 vCPUs (AMD EPYC, Intel Xeon).", "anneals by molecular dynamics, and relaxations with a learned potential, and not DFT, 7 runs (142 to 155 atoms): 133 to 201 s each on one shared H100.", "r²SCAN+rVV10 single point, with a search for lower electronic states, 12 runs (127 to 155 atoms): 859 to 3,704 s each on 16 vCPUs (AMD EPYC, Intel Xeon).", "r²SCAN+rVV10 search for a saddle in the DFT code, with the learned potential PET-MAD choosing the steps, 6 runs (142 to 155 atoms): 463 to 3,030 s each on 16 vCPUs (AMD EPYC, Intel Xeon).", "rev-vdW-DF2 single point, with a search for lower electronic states, 12 runs (127 to 155 atoms): 412 to 2,272 s each on 16 vCPUs (AMD EPYC, Intel Xeon).", "optB88-vdW single point, with a search for lower electronic states, 12 runs (127 to 155 atoms): 498 to 2,169 s each on 16 vCPUs (AMD EPYC, Intel Xeon).", "rev-vdW-DF2 single point of a molecule in the DFT code, with a search for lower electronic states, 2 runs (8 to 15 atoms): 22 to 56 s each on 8 vCPUs (Intel Xeon).", "optB88-vdW single point of a molecule in the DFT code, with a search for lower electronic states, 2 runs (8 to 15 atoms): 21 to 59 s each on 8 vCPUs (Intel Xeon)."]}